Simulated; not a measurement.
{"formula": "CdS", "space_group": "P6_3mc", "property": "refractive index and optical absorption", "method": {"name": "r²SCAN+rVV10 by independent particles, moved to HSE06's gap, without excitons, local fields, phonons or spin–orbit coupling", "program": "dft", "known_error": "In our tests on 54 crystals with direct gaps over 1.2 eV, it missed the refractive index measured below the gap by 3% on average, while Abbe numbers were about a quarter too high, and absorption near the edge was often only half the measured."}, "notes": ["The onsets share the error of HSE06's gap. In our tests on 150 semiconductors to which it gave 1 to 4 eV, HSE06 missed the measured gap by 0.3 eV on average, and was up to about 1 eV too narrow in ionic ones.", "The remaining notes are on the crystal's structure and ground state.", "A crystal with this formula and space group has been made, but this one began from another, predicted structure, and needn't have the same arrangement of atoms.", "The gap in r²SCAN+rVV10 is typically 20 to 30% too narrow, by our tests."], "values": {"refractive_index_at_long_wavelengths": 2.29, "electronic_permittivity": 5.24, "refractive_index_at_589_nm": 2.5, "birefringence_at_long_wavelengths": 0.003, "birefringence_at_589_nm": 0.002, "abbe_number": null, "onset_of_direct_absorption_at_1_per_μm_eV": 2.21, "onset_above_band_gap_eV": 0.02, "onset_of_direct_absorption_at_10_per_μm_eV": 3.47, "direct_absorption_at_589_nm_per_μm": 0, "efficiency_of_an_ideal_solar_cell_0.5_μm_thick_by_direct_absorption_percent": 18.0}, "measured": ["Measured on CdS (wurtzite, P63mc): electronic permittivity 5.4.", "Measured on CdS (wurtzite, P63mc): electronic permittivity 5.32 (298 K).", "Measured on CdS (greenockite, P63mc): refractive index 2.506 (at 589 nm, anisotropic crystal).", "Measured on CdS (wurtzite, P63mc): refractive index 2.529.", "Measured on CdS (wurtzite, P63mc): refractive index 2.506 (at 589 nm, 293 K).", "Measured on CdS (hexagonal, P63mc): size of the birefringence 0.023 (at 589 nm)."], "structure": {"cell": {"a": 4.141, "c": 13.489}, "sites": [["Cd", "2a", 0, 0, 0], ["Cd", "2b", "1/3", "2/3", 0.2502], ["S", "2a", 0, 0, 0.188], ["S", "2b", "1/3", "2/3", 0.4382]], "relaxed_in": "r²SCAN+rVV10", "starting_structure": "a calculated one from the Alexandria database"}, "ground_state": {"method": "r²SCAN+rVV10", "program": "dft", "energy_above_hull_meV_per_atom": 0, "magnetic_order": "none"}, "notes_on_the_results": {"notes": ["Every transition is moved up by 0.62 eV, which makes the least direct gap 2.18 eV, as in HSE06. That is also its band gap.", "The transition across r²SCAN+rVV10's least direct gap, at Γ, is allowed: its Kane energy 2|p|²/m is 8.66 eV, as a mean over polarisations (8.5 across c and 9.0 along c). That is summed over the 3 transitions within about 0.03 eV of the lowest.", "The polarisations' onsets lie close together: their spread, from where one reaches 1 per μm to where all do, is 0.02 eV.", "Up to 9 eV, the mean ε₂, smoothed, has peaks of 8.1 at 6.7 eV, 7.6 at 7.7 eV and 7.6 at 8.3 eV.", "The mean index rises by 0.1116 from 656 to 486 nm, for an Abbe number of 13.5, which doesn't count, since the crystal absorbs at or near those wavelengths.", "Sunlight (AM1.5G) offers 10.9 mA/cm² above the band gap of 2.18 eV, of which a film 500 nm thick on a mirror, with no reflection at its front, absorbs 10.4. With only the radiative loss of a perfect absorber with that gap, a film's efficiency would be 18.0%."]}, "run_times": {"this_property": ["HSE06 single point (8 atoms, 72 k-points): 14 s on 16 vCPUs (AMD EPYC).", "r²SCAN+rVV10 single point with independent-particle optics, 2 runs (8 atoms, 147 k-points): 13 s (1 k-point for the optics, 15 empty bands) and 2.3 min (37 empty bands) on 4 vCPUs (AMD EPYC).", "Together these used 14 vCPU-minutes."]}}